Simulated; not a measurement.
{"title": "Co-reactant's ligand exchange, on amorphous InGaZnO₄ with 6.9 OH per nm²: first Sn(tBu)(NMe₂)₃ binds at O–H and loses NMe₂ as HNMe₂; and in this step H₂O replaces the grafted group's NMe₂ with OH, releasing HNMe₂", "sort": "co-reactant's ligand exchange", "process": "Steps of this sort occur in a co-reactant's half-cycle of atomic layer deposition. These molecules and this surface are one of many combinations that were calculated for comparison, and need not be a working process.", "equation": "O–Sn(tBu)(NMe₂)₂* + H₂O → O–Sn(tBu)(NMe₂)(OH)* + HNMe₂", "notation": "A star marks what is bound to the surface. The atoms before a grafted atom count the surface's hydrogens that its ligands have taken, and it may be bonded to more. tBu is tert-butyl and NMe₂ is dimethylamido.", "surface": "amorphous InGaZnO₄ with 6.9 OH per nm², carrying the product of O–H* + Sn(tBu)(NMe₂)₃ → O–Sn(tBu)(NMe₂)₂* + HNMe₂. Its Sn atom is bonded to two O of the face's own", "molecules": ["Sn(tBu)(NMe₂)₃, (tert-butyl)tris(dimethylamido)tin", "H₂O, water", "HNMe₂, dimethylamine"], "series": [{"series": "on several surfaces: first Sn(tBu)(NMe₂)₃ binds at X–H and loses NMe₂ as HNMe₂; and in this step H₂O replaces the grafted group's NMe₂ with OH, releasing HNMe₂", "what_changes": "the surface", "here": "amorphous InGaZnO₄ with 6.9 OH per nm²"}, {"series": "on amorphous InGaZnO₄ with 6.9 OH per nm²: first a precursor of Sn binds at O–H and loses NMe₂ as HNMe₂; and in this step H₂O replaces the grafted group's NMe₂ with OH, releasing HNMe₂", "what_changes": "the rest of the precursor", "here": "Sn(tBu)(NMe₂)₃"}], "method": {"slab": "The slab was cut from a glass that the learned potential PET-MAD-S 1.6 quenched from the melt, and that r²SCAN+rVV10 relaxed to zero stress. Its lower part is held, and carries three split water molecules. That potential placed the water, and annealed the slab, and r²SCAN+rVV10 then chose among several forms. This is one patch of 1.2 nm² of one glass, whose sites differ from each other and from other patches'. For this record DFT relaxed all but the 49 held atoms of the slab's 136 (Ga₁₂In₁₂SnZn₁₂C₈H₃₄N₂O₅₅), in a periodic cell of 10.83 by 10.76 Å at 88° (1.16 nm²) that is 30 Å high. Any DFT that went into making the slab beforehand, as for its lattice constants, was done in our DFT code, another plane-wave PAW code.", "dft": "Plane-wave PAW DFT in VASP 6.6.1, with a cutoff of 500 eV, the Γ point alone, Gaussian smearing of 0.01 eV and a dipole correction. Each gas is one molecule in a box, at the same cutoff. The PAW datasets are VASP's C_GW_new, Ga_d, H_GW, In_d, N_GW_new, O_GW_new, Sn_d and Zn_GW, whose projectors are applied in real space on slabs. Structures were converged on r²SCAN+rVV10's own forces, to 0.03 eV/Å unless a doubt says otherwise, by our optimiser, in which a learned potential only chooses the next point, or for some of this step's minima by a preconditioned L-BFGS on DFT's forces alone. Each energy is then a single point from a fresh start, with its total moment held at a whole number. Where a closed shell on a slab had orbitals that polarise easily, or a narrow gap, a start with opposed moments was tried too, and a triplet if that won, if the gap was narrow or, in r²SCAN+rVV10, if one atom had filled and empty levels close together. A molecule with a small gap was tried at other total moments. Other methods began from r²SCAN+rVV10's moments, and on a slab kept an open shell's total. The lowest state is given, and that search can miss a lower one. The values in HSE06-D3(BJ), rev-vdW-DF2 and RPBE are such single points on r²SCAN+rVV10's structures, and not those methods' own minima or saddles. RPBE has no dispersion term, so can put a state that dispersion binds, as it does a large adsorbed molecule, far too high. Short launches in RPBE start each run, seed its spins, and print the charges of r²SCAN+rVV10's orbitals, which they then hold still. Their energies and forces, of which VASP can warn, aren't used.", "search": "Paths were searched with the potential PET-MAD (PET-MAD-S 1.6, learned from r²SCAN without spin), with D3(BJ) added. From 4 choices of reacting atoms it relaxed 338 poses with the bonds half made, tried to climb from 44 of them to saddles, and drove the bonds from 30 other starts, and found 45 paths, repeats included. The choices were of these sorts: at the grafted Sn, with the molecule's hydrogen going straight to the NMe₂; at the grafted Sn, with the molecule's proton passed on by an OH bonded to one Ga; at the grafted Sn, with the molecule's proton passed on by an OH bonded to one In and one Zn. A second learned potential made 146 further searches for saddles and relaxed 200 poses of the adsorbed gas. 7 of the lowest paths were then tried in DFT. The record gives one that runs downhill from the gas if there is one, and otherwise the lowest, preferring those without side reactions. Each saddle has a negative curvature in DFT, and was followed down on both sides. A lower path, or another reaction altogether, may exist. Any barrier between the gas and the path's start wasn't searched for in DFT.", "zero_point_terms": "They are harmonic, from the vibrations of 17 atoms at and around the reacting bonds, with all the others held. Each is for r²SCAN+rVV10's own states, and needn't suit a method whose value is between others. DFT's are from central differences of 0.03 Å, which soften the turning of an X–H, so that a free H₂'s or HF's reads up to about 200i cm⁻¹. "}, "known_errors": ["This sort of step missed our check against measurements. Against 4 measured apparent activation energies, of silanes with silica's OH and of water with Al–CH₃, with zero-point terms added, r²SCAN+rVV10 was off by 0.27 eV on average (31% of their mean size), and too low in 2. On the same structures the error was 0.26 eV (30%) in HSE06-D3(BJ), 0.28 eV (33%) in rev-vdW-DF2, 0.48 eV (56%) in RPBE. Of 5 differences over 0.3 eV between those cases, r²SCAN+rVV10 had the right sign in 3, and was off by 0.45 eV (55%) on average. One reference was measured in supercritical CO₂, and one is our slope through two measured rates. No barrier of a metal precursor, or on a nitride, was checked. As a rough test of energies, one molecule's ligand exchanges in r²SCAN+rVV10 released this share of a whole cycle's measured heat, which includes the film's condensation: 72% for Al₂O₃. These checks, and any counts of repeated searches, are from calculations in our DFT code, another code. On our DFT code's structures for 81 cases, VASP's barriers and energies differed from that code's by a mean 0.016 eV in r²SCAN+rVV10 (1.4% of their mean size), by 0.009 eV or less in HSE06-D3(BJ) and RPBE (under 1%), and by 0.031 eV in rev-vdW-DF2 (3%). In the 38 quickest of 64 cases that were repeated whole, r²SCAN+rVV10's values differed by a median 0.013 eV (1%). But three of those searches ended with another path or site, and had values up to fourfold, or 1.5 eV, apart.", "In 97 random steps of this kind, searched with one potential, a second search with twice the tries found a path more than 0.1 eV lower, or one with no barrier, in 16, where barriers averaged 0.9 eV. Three slower ones hadn't ended, and neither search can find a mechanism that wasn't among its routes.", "In our DFT code, a finer k-mesh moved barriers and reaction energies by under 0.01 eV on average (under 1%), and by 0.17 eV at most.", "Energies are electronic ones, extrapolated to no smearing, with no zero-point, thermal or entropy terms and no spin–orbit coupling. They hold for this slab and coverage, and the slab's size wasn't varied for this case."], "doubts": ["Some of these results are doubtful; see the notes after them."], "reacting_bonds": {"site_and_mechanism": "at the grafted Sn, with the molecule's hydrogen going straight to the NMe₂", "bonds_to_form": ["H138–N129", "Sn105–O137"], "bonds_to_break": ["O137–H138"], "bonds_free_to_break_or_stay": ["Sn105–N129"]}, "outcome": "One saddle was found on the path.", "values": [{"quantity": "barrier", "definition": "The energy of the saddle less that of the adsorbed complex. The path itself starts 0.51 eV above the latter, and no barrier between those two was calculated.", "eV": {"r²SCAN+rVV10": 0.74, "HSE06-D3(BJ)": 0.91, "rev-vdW-DF2": 0.73, "RPBE": 0.91}, "agreement": "The slab's 3 methods with dispersion span 0.18 eV, or 24% of r²SCAN+rVV10's value.", "zero_point_term_to_add_eV": {"r²SCAN+rVV10": -0.13}}, {"quantity": "saddle's energy from the gas", "definition": "The energy of the saddle less that of the reactants apart. It's negative where the saddle lies below the gas's level.", "eV": {"r²SCAN+rVV10": -0.16, "HSE06-D3(BJ)": 0.04, "rev-vdW-DF2": -0.1, "RPBE": 0.5}, "agreement": "The slab's 3 methods with dispersion disagree on the sign, and span 0.20 eV, or 125% of r²SCAN+rVV10's value. RPBE, without dispersion, has the opposite sign to r²SCAN+rVV10.", "zero_point_term_to_add_eV": {"r²SCAN+rVV10": 0.0}}, {"quantity": "reverse barrier", "definition": "The energy of the saddle less that of the path's end.", "eV": {"r²SCAN+rVV10": 0.51, "HSE06-D3(BJ)": 0.46, "rev-vdW-DF2": 0.42, "RPBE": 0.35}, "agreement": "The slab's 3 methods with dispersion span 0.09 eV, or 18% of r²SCAN+rVV10's value.", "zero_point_term_to_add_eV": {"r²SCAN+rVV10": -0.16}}, {"quantity": "adsorption energy", "definition": "The energy of the adsorbed complex less that of the reactants apart. It's negative where the gas binds, before it reacts. Only places near the reacting sites were searched.", "eV": {"r²SCAN+rVV10": -0.89, "HSE06-D3(BJ)": -0.87, "rev-vdW-DF2": -0.83, "RPBE": -0.41}, "agreement": "The slab's 3 methods with dispersion agree on the sign, and span 0.06 eV, or 7% of r²SCAN+rVV10's value. RPBE, without dispersion, has the same sign as r²SCAN+rVV10.", "zero_point_term_to_add_eV": {"r²SCAN+rVV10": 0.12}}, {"quantity": "reaction energy", "definition": "The energy of the products apart less that of the reactants apart. It's negative where the step releases energy. The surface after was relaxed from this path's end, and may not be in its lowest form.", "eV": {"r²SCAN+rVV10": -0.52, "HSE06-D3(BJ)": -0.41, "rev-vdW-DF2": -0.45, "RPBE": -0.8}, "agreement": "The slab's 3 methods with dispersion agree on the sign, and span 0.11 eV, or 21% of r²SCAN+rVV10's value. RPBE, without dispersion, has the same sign as r²SCAN+rVV10.", "zero_point_term_to_add_eV": {"r²SCAN+rVV10": 0.1}}, {"quantity": "reaction energy before anything leaves", "definition": "The energy of the path's end less that of the reactants apart.", "eV": {"r²SCAN+rVV10": -0.67, "HSE06-D3(BJ)": -0.42, "rev-vdW-DF2": -0.52, "RPBE": 0.15}, "agreement": "The slab's 3 methods with dispersion agree on the sign, and span 0.25 eV, or 37% of r²SCAN+rVV10's value. RPBE, without dispersion, has the opposite sign to r²SCAN+rVV10.", "zero_point_term_to_add_eV": {"r²SCAN+rVV10": 0.16}}, {"quantity": "desorption energy of what leaves", "definition": "The energy of the products apart less that of the path's end. It includes the surface's relaxation afterwards, and no barrier to it was searched for.", "eV": {"r²SCAN+rVV10": 0.15, "HSE06-D3(BJ)": 0.01, "rev-vdW-DF2": 0.07, "RPBE": -0.95}, "agreement": "The slab's 3 methods with dispersion agree on the sign, and span 0.14 eV, or 93% of r²SCAN+rVV10's value. RPBE, without dispersion, has the opposite sign to r²SCAN+rVV10.", "zero_point_term_to_add_eV": {"r²SCAN+rVV10": -0.06}}], "rate_constants": {"about": "log₁₀ of rates in s⁻¹ over one saddle at one site, by harmonic transition-state theory. Each takes its method's energies, and r²SCAN+rVV10's quantum vibrations of the atoms that the zero-point terms cover, with those under 50 cm⁻¹ raised to that. The spread is that of the methods with dispersion. It isn't the whole error, since tunnelling, other paths, anharmonic motion and the other atoms' entropy are left out. None is given where a barrier is too low for the theory, or from a molecule that the method binds by under 3kT. They haven't been checked against measurements, and aren't rates of growth or etching.", "tables": [{"of": "From the gas over the saddle. It's for a free site and an ideal gas at 1 Torr, and holds while adsorbed molecules mostly desorb again. None is given where they would mostly fill the site.", "rates": [{"celsius": 100, "log10_per_second": {"r²SCAN+rVV10": null, "HSE06-D3(BJ)": 2.0, "rev-vdW-DF2": 3.9, "RPBE": -4.2}}, {"celsius": 200, "log10_per_second": {"r²SCAN+rVV10": 4.2, "HSE06-D3(BJ)": 2.1, "rev-vdW-DF2": 3.6, "RPBE": -2.8}, "spread_in_decades": 2.1}, {"celsius": 300, "log10_per_second": {"r²SCAN+rVV10": 3.9, "HSE06-D3(BJ)": 2.2, "rev-vdW-DF2": 3.4, "RPBE": -1.9}, "spread_in_decades": 1.7}, {"celsius": 400, "log10_per_second": {"r²SCAN+rVV10": 3.7, "HSE06-D3(BJ)": 2.2, "rev-vdW-DF2": 3.3, "RPBE": -1.2}, "spread_in_decades": 1.5}]}, {"of": "From the adsorbed complex over the saddle. The molecule can desorb instead, so this doesn't rank gases by how readily they react.", "rates": [{"celsius": 100, "log10_per_second": {"r²SCAN+rVV10": 4.7, "HSE06-D3(BJ)": 2.3, "rev-vdW-DF2": 4.8, "RPBE": 2.3}, "spread_in_decades": 2.5}, {"celsius": 200, "log10_per_second": {"r²SCAN+rVV10": 6.5, "HSE06-D3(BJ)": 4.7, "rev-vdW-DF2": 6.6, "RPBE": 4.7}, "spread_in_decades": 1.9}, {"celsius": 300, "log10_per_second": {"r²SCAN+rVV10": 7.7, "HSE06-D3(BJ)": 6.2, "rev-vdW-DF2": 7.8, "RPBE": 6.2}, "spread_in_decades": 1.6}, {"celsius": 400, "log10_per_second": {"r²SCAN+rVV10": 8.6, "HSE06-D3(BJ)": 7.3, "rev-vdW-DF2": 8.7, "RPBE": 7.3}, "spread_in_decades": 1.4}]}]}, "notes": ["A separate search over sites and conformers found no product of this equation alone that lies more than 0.05 eV below this path's.", "HSE06-D3(BJ)'s exact exchange is on VASP's coarser grid (PRECFOCK = Fast). "], "states": {"about": "All of these are r²SCAN+rVV10's, unless a key names another method. An atom's number is its place in the cell, and a bonded neighbour is any atom within about 1.3 times the sum of the covalent radii, which at a saddle can be a mere contact. Energies count from the surface before the step, with any arriving gas far away. An imaginary wavenumber is from DFT's curvature along a direction that the optimiser's model gave, so its size is roughly a lower limit. Stiff vibrations are the harmonic ones above 1300 cm⁻¹, of the atoms around the reacting bonds alone. A slab's gap and edges are those of the whole thin slab at its k-points, surface states and underside included, so they aren't the material's own. Where a molecule has no bound empty level, its LUMO is a state of its box. The dipole is the whole cell's, and is positive where its positive end is on top. Bader's charges are from VASP's smooth valence density, in basins that critic2 found, and in tests lay up to 0.23 e from those of our DFT code (about 6% of Si's, and 10% of H's). ", "in_order": [{"state": "the surface before the step", "is": "a minimum", "lengths_Å": {"Sn105–N129": 2.07}, "bonded_neighbours_Å": {"Sn105": "O82 2.05, O69 2.12, N129 2.07, N120 2.30, C107 2.21", "N129": "C128 1.44, C130 1.44, Sn105 2.07"}, "bader_charges_e": {"Sn105": 2.05, "N129": -1.28}, "gap_eV": {"r²SCAN+rVV10": 0.94, "HSE06-D3(BJ)": 1.9}, "band_edges_from_the_vacuum_eV": {"r²SCAN+rVV10": {"highest_filled": -4.54, "lowest_empty": -3.6}, "HSE06-D3(BJ)": {"highest_filled": -5.18, "lowest_empty": -3.29}}, "dipole_e_Å": -0.09}, {"state": "the arriving gas", "is": "a molecule of H₂O", "lengths_Å": {"O137–H138": 0.96}, "stiff_vibrations_per_cm": [1629, 3778, 3882], "bonded_neighbours_Å": {"O137": "H138 0.96, H139 0.96", "H138": "O137 0.96"}, "bader_charges_e": {"O137": -1.25, "H138": 0.62}, "homo_lumo_gap_eV": {"r²SCAN+rVV10": 7.19, "HSE06-D3(BJ)": 7.95}}, {"state": "the adsorbed complex", "is": "a minimum off the path, the lowest that was found with the gas whole, which may lie at another site", "energy_eV": -0.89, "lengths_Å": {"O137–H138": 0.98, "O137–H104": 1.67, "H138–O99": 1.8}, "bonded_neighbours_Å": {"O99": "H100 0.97, In63 2.16, Zn75 2.19", "H104": "O76 1.01", "O137": "H139 0.98, H138 0.98", "H138": "O137 0.98"}, "bader_charges_e": {"O99": -1.32, "H104": 0.69, "O137": -1.35, "H138": 0.67, "sum over the atoms from the gas": -0.01}, "gap_eV": {"r²SCAN+rVV10": 0.86, "HSE06-D3(BJ)": 1.82}, "dipole_e_Å": -0.18}, {"state": "the path's start", "is": "a minimum", "energy_eV": -0.38, "lengths_Å": {"H138–N129": 1.76, "Sn105–O137": 3.25, "O137–H138": 1.0, "Sn105–N129": 2.13}}, {"state": "the saddle", "is": "a saddle", "energy_eV": -0.16, "lengths_Å": {"H138–N129": 1.26, "Sn105–O137": 2.52, "O137–H138": 1.24, "Sn105–N129": 2.21}, "angles_deg": {"O137–H138–N129": 149, "Sn105–N129–H138": 80, "H138–O137–Sn105": 68, "N129–Sn105–O137": 61}, "imaginary_wavenumber_per_cm": 843, "bonded_neighbours_Å": {"Sn105": "O82 2.11, O69 2.12, O137 2.52, N129 2.21, N120 2.31, C107 2.23", "N129": "H138 1.26, C128 1.46, C130 1.46, Sn105 2.21", "O137": "H139 0.96, H138 1.24, Sn105 2.52", "H138": "O137 1.24, N129 1.26"}, "bader_charges_e": {"Sn105": 2.05, "N129": -1.24, "O137": -1.3, "H138": 0.56}, "gap_eV": {"r²SCAN+rVV10": 1.83, "HSE06-D3(BJ)": 2.91}, "dipole_e_Å": -0.08}, {"state": "the path's end", "is": "a minimum", "energy_eV": -0.67, "lengths_Å": {"H138–N129": 1.02, "Sn105–O137": 2.1, "O137–H138": 2.17, "Sn105–N129": 2.33}, "bonded_neighbours_Å": {"Sn105": "O69 2.09, O137 2.10, O82 2.15, C107 2.25, N129 2.33, N120 2.41", "N129": "H138 1.02, C128 1.47, C130 1.47, Sn105 2.33", "O137": "H139 0.96, Sn105 2.10", "H138": "N129 1.02"}, "bader_charges_e": {"Sn105": 2.14, "N129": -1.18, "O137": -1.27, "H138": 0.46}, "gap_eV": {"r²SCAN+rVV10": 1.79, "HSE06-D3(BJ)": 2.62}, "dipole_e_Å": -0.03}, {"state": "the surface after the step", "is": "a minimum", "lengths_Å": {"Sn105–O137": 2.02}, "stiff_vibrations_per_cm": [3697], "bonded_neighbours_Å": {"Sn105": "O137 2.02, O69 2.08, O82 2.10, C107 2.18, N120 2.24", "O137": "H139 0.97, Sn105 2.02"}, "bader_charges_e": {"Sn105": 2.12, "O137": -1.3}, "gap_eV": {"r²SCAN+rVV10": 1.85, "HSE06-D3(BJ)": 2.97}, "band_edges_from_the_vacuum_eV": {"r²SCAN+rVV10": {"highest_filled": -5.42, "lowest_empty": -3.57}, "HSE06-D3(BJ)": {"highest_filled": -6.24, "lowest_empty": -3.26}}, "dipole_e_Å": -0.08}, {"state": "the leaving gas", "is": "a molecule of C₂H₇N", "lengths_Å": {"H138–N129": 1.01}, "bonded_neighbours_Å": {"N129": "H138 1.01, C128 1.45, C130 1.45", "H138": "N129 1.01"}, "bader_charges_e": {"N129": -1.14, "H138": 0.39}, "homo_lumo_gap_eV": {"r²SCAN+rVV10": 5.13, "HSE06-D3(BJ)": 5.61}}]}, "structures": {"about": "Positions in Å of the reacting groups and the atoms that hold them, with the vacuum along +z. The slab is periodic in its plane, so two bonded atoms may be printed a cell apart. The minima and saddles are r²SCAN+rVV10's.", "the path's start": "O69 -0.28 6.68 17.00; O82 0.73 4.29 17.18; Sn105 -0.29 5.38 18.65; C107 1.26 6.56 19.72; N120 -2.51 5.99 18.48; C128 -1.54 2.63 18.71; N129 -0.89 3.57 19.61; C130 0.19 2.88 20.30; H131 -2.19 3.13 18.00; H132 -2.15 1.91 19.28; H133 -0.81 2.05 18.12; H134 1.00 2.55 19.62; H135 0.62 3.51 21.08; H136 -0.20 1.97 20.78; O137 -1.64 5.26 21.60; H138 -1.53 4.49 20.97; H139 -1.48 4.92 22.48", "the saddle": "O69 -0.27 6.68 17.01; O82 0.70 4.28 17.18; Sn105 -0.24 5.40 18.70; C107 1.47 6.52 19.58; N120 -2.47 5.97 18.46; C128 -1.53 2.51 18.80; N129 -0.76 3.45 19.60; C130 0.41 2.78 20.18; H131 -2.29 3.01 18.21; H132 -2.02 1.77 19.45; H133 -0.88 1.97 18.10; H134 1.14 2.49 19.41; H135 0.89 3.43 20.90; H136 0.09 1.86 20.70; O137 -1.27 5.35 21.00; H138 -1.21 4.22 20.50; H139 -0.74 5.41 21.80", "the path's end": "O69 -0.18 6.72 17.03; O82 0.63 4.24 17.21; Sn105 -0.08 5.55 18.76; C107 1.93 6.41 19.28; N120 -2.43 6.00 18.44; C128 -1.36 2.50 18.70; N129 -0.75 3.49 19.60; C130 0.36 2.89 20.36; H131 -2.02 2.99 17.99; H132 -1.92 1.75 19.27; H133 -0.58 2.00 18.13; H134 1.17 2.64 19.67; H135 0.71 3.61 21.10; H136 0.05 1.97 20.86; O137 -0.76 5.86 20.72; H138 -1.42 3.84 20.27; H139 -0.31 6.58 21.16"}, "notes_on_the_results": {"doubts": ["The path's start lies 0.51 eV above the adsorbed complex. No path up to it was converged, so a higher saddle may lie there. Or a much easier way may start from that complex."]}, "run_times": ["search for the lowest product with the learned potential PET-MAD and D3(BJ), 2 runs (139 to 146 atoms): 489 to 689 s each on 16 vCPUs (Intel Xeon).", "first guesses at the step's saddles with the learned potential PET-MAD and D3(BJ), 3 runs (139 to 146 atoms): 418 to 854 s each on 16 vCPUs (AMD EPYC, Intel Xeon).", "relaxations with a learned potential, and not DFT, 4 runs (129 to 139 atoms): 15 to 60 s each on one shared H100.", "checks of the proposed structures with the learned potential PET-MAD and D3(BJ), 4 runs (139 to 146 atoms): 82 to 288 s each on 8 vCPUs (AMD EPYC, Intel Xeon).", "r²SCAN+rVV10 relaxation in VASP, with the learned potential PET-MAD choosing the steps, 18 runs (105 to 139 atoms): 822 to 3,629 s each on 32 vCPUs (AMD EPYC, Intel Xeon).", "r²SCAN+rVV10 single point in VASP, after a rough start in RPBE, 22 runs (105 to 139 atoms): 650 to 1,473 s each on 32 vCPUs (AMD EPYC, Intel Xeon).", "r²SCAN+rVV10 relaxation of a molecule in VASP, with the learned potential PET-MAD choosing the steps, 5 runs (3 to 41 atoms): 92 to 3,556 s each on 8 vCPUs (AMD EPYC, Intel Xeon).", "r²SCAN+rVV10 single point of a molecule in VASP, after a rough start in RPBE, 6 runs (3 to 41 atoms): 86 to 515 s each on 8 vCPUs (AMD EPYC, Intel Xeon).", "relaxations with the learned potential PET-MAD and D3(BJ), 2 runs (129 to 136 atoms): 203 to 228 s each on 16 vCPUs (AMD EPYC, Intel Xeon).", "search for the step's paths with the learned potential PET-MAD and D3(BJ), 2 runs (139 atoms): 7,559 to 8,682 s each on 16 vCPUs (AMD EPYC, Intel Xeon).", "searches for saddles and their ends with a learned potential, and not DFT, 6 runs (139 atoms): 7 to 280 s each on one shared H100.", "turning groups about their bonds, with no energies, 2 runs: 3 to 4 s each on 4 vCPUs (AMD EPYC).", "r²SCAN+rVV10 search for saddles and their ends in VASP, with the learned potential PET-MAD choosing the steps, 2 runs (139 atoms): 42,342 to 86,471 s each on 32 vCPUs (AMD EPYC).", "rev-vdW-DF2 single point of a molecule in VASP, after a rough start in RPBE, 3 runs (3 to 10 atoms): 31 to 113 s each on 8 vCPUs (AMD EPYC).", "RPBE single point of a molecule in VASP, after a rough start in RPBE, 3 runs (3 to 10 atoms): 17 to 40 s each on 8 vCPUs (AMD EPYC).", "HSE06-D3(BJ) single point of a molecule in VASP, after a rough start in RPBE, 3 runs (3 to 10 atoms): 25 to 54 s each on 8 vCPUs (AMD EPYC, Intel Xeon).", "rev-vdW-DF2 single point in VASP, after a rough start in RPBE, 7 runs (129 to 139 atoms): 536 to 2,627 s each on 16 vCPUs (AMD EPYC).", "RPBE single point in VASP, after a rough start in RPBE, 7 runs (129 to 139 atoms): 393 to 1,687 s each on 16 vCPUs (AMD EPYC, Intel Xeon).", "HSE06-D3(BJ) single point in VASP, after a rough start in RPBE, 7 runs (129 to 139 atoms): 1,412 to 3,082 s each on 32 vCPUs (AMD EPYC, Intel Xeon).", "r²SCAN+rVV10 force constants by finite differences in VASP, 8 runs (129 to 139 atoms): 8,243 to 26,277 s each on 32 vCPUs (AMD EPYC, Intel Xeon).", "r²SCAN+rVV10 force constants by finite differences in VASP, 3 runs (3 to 10 atoms): 363 to 4,602 s each on 8 vCPUs (AMD EPYC, Intel Xeon).", "r²SCAN+rVV10 relaxation in VASP, by a preconditioned L-BFGS (129 atoms): 15,098 s on 32 vCPUs (Intel Xeon).", "r²SCAN+rVV10 relaxation of a molecule in VASP, by a preconditioned L-BFGS (10 atoms): 341 s on 8 vCPUs (AMD EPYC)."]}